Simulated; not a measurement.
{"formula": "Cs2PoOF4", "space_group": "Cmcm", "property": "spin–orbit splittings at the band edges", "method": {"name": "r²SCAN with spin–orbit coupling", "program": "dft", "known_error": "In our tests on 11 semiconductors with no atom heavier than tellurium, r²SCAN's split-off energies were typically 5% under the measured ones (in Carrier and Wei, arXiv:cond-mat/0403409), while its gaps are usually too narrow, and its spin splittings have had only one test against measurement (Sakano et al., arXiv:1205.3005)."}, "notes": ["The bands, and so the gap, were made self-consistent with spin–orbit coupling, with no atom moved.", "The crystal has an inversion, which with time reversal keeps every level twofold, so no band's spins are split.", "Coordinates of k are in the reciprocal axes of the conventional cell.", "The remaining notes are on the crystal's structure and ground state.", "Nearly all the compounds of Po from which the hull is built are copies of like elements' compounds, so a missing competing phase is likelier than usual.", "Without spin–orbit coupling, the gap in r²SCAN of a compound of Pb, Bi or Po can be far wider than the real one, as it is in PbTe and Bi₂Te₃.", "With spin–orbit coupling a gap in r²SCAN is usually too narrow, so it needn't be nearer the real one than the gap without."], "values": {"r²SCAN_gap_without_the_coupling_eV": 5.28, "r²SCAN_gap_with_the_coupling_eV": 4.67, "valence_top_at": "near k = (0, 0.63, 0)", "conduction_bottom_at": "near k = (0, 1, 0.06)", "valence_spin_splitting_meV": 0, "valence_spin_splitting_coefficient_α_eV_Å": 0, "conduction_spin_splitting_meV": 0, "conduction_spin_splitting_coefficient_α_eV_Å": 0}, "structure": {"cell": {"a": 6.885, "b": 14.626, "c": 7.241}, "sites": [["Cs", "4c", 0, 0.0588, 0.25], ["Cs", "4c", 0, 0.7447, 0.25], ["Po", "4c", 0, 0.3919, 0.25], ["O", "4c", 0, 0.2623, 0.25], ["F", "16h", 0.2265, 0.3922, 0.0419]], "relaxed_in": "r²SCAN", "starting_structure": "a guess, made by putting other elements into another crystal's structure, with its cell estimated from like compounds, by learned potentials and a fit to DFT's volumes"}, "ground_state": {"method": "r²SCAN", "program": "dft", "energy_above_hull_meV_per_atom": 9, "magnetic_order": "none"}, "notes_on_the_results": {"notes": ["Without the coupling, neither edge is a threefold level that lies clear of the other bands, so no split-off energy is given."]}, "run_times": {"this_property": ["r²SCAN+SOC single point with band energies (16 atoms, 36 k-points, with a search for the band edges over many further k-points): 7.0 min on 16 vCPUs (Intel Xeon)."]}}